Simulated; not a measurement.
{"formula": "La2Pd5Pt", "space_group": "Pbam", "property": "optical response and colour of a metal", "method": {"name": "r²SCAN", "program": "dft", "known_error": "In our tests on 21 metals, its reflectance near 633 nm missed the measured one by 4 percentage points in the median, but by 19 to 28 in copper, TiN and AuAl₂, and in an earlier test by 38 in VN."}, "notes": ["The spectrum is that of independent particles, without local fields or spin–orbit coupling. The free electrons' damping isn't calculated, but taken as 0.1 eV. The transitions between bands are smeared by 0.1 eV, and their lifetimes, which would smooth peaks and dips, are left out.", "A reflectance is a flat surface's at normal incidence, and the colour is that of its mirror reflection in daylight. They and ε are means over polarisations. The film is free-standing and has that mean ε, and the sunlight is AM1.5G. The sphere is far smaller than the wavelength, and a value for a range is a mean over photon energy.", "r²SCAN misplaces the f levels of La, so the transitions from or to them are unreliable.", "The lowest plasmon is taken as the first energy at which ε₁ rises through zero with an ε₂ under 2, or under 5 if that zero is sharp. The strongest peak of energy loss can lie far higher."], "values": {"unscreened_plasma_energy_of_free_electrons_eV": 4.35, "least_unscreened_plasma_energy_over_polarisations_eV": 4.17, "polarisation_of_plasmon_and_onset": "none, as they are those of the mean ε", "lowest_plasmon_eV": 1.05, "interband_onset_eV": null, "width_of_clear_window_above_plasmon_eV": 0.47, "reflectance_percent": {"450 nm": 51, "550 nm": 52, "633 nm": 50, "650 nm": 49}, "permittivity_at_633_nm": {"ε1": 24, "ε2": 18}, "interband_ε2": {"0.5 eV": 3.6, "0.75 eV": 1.1, "1 eV": 0.65, "1.25 eV": 0.45, "1.5 eV": 0.83, "2 eV": 19, "3 eV": 18, "5 eV": 13}, "colour_CIELAB": {"L*": 77, "a*": -1, "b*": 0, "C*": 1}, "sunlight_absorbed_by_an_opaque_piece_percent": 53, "daylight_through_a_10_nm_film_percent": 18, "width_of_hyperbolic_range_eV": 0.0, "absorption_of_a_small_sphere_in_water_um2_per_um3": {"400 to 700 nm": 8.7, "700 to 1350 nm": 6.2}, "mean_interband_ε2_from_800_to_2500_nm": 0.99}, "structure": {"cell": {"a": 5.947, "b": 11.901, "c": 4.2}, "sites": [["La", "4g", 0.2501, 0.3752, 0], ["Pd", "2b", 0, 0, 0.5], ["Pd", "4g", 0.2495, 0.6249, 0], ["Pd", "4h", 0.0002, 0.7492, 0.5], ["Pt", "2d", 0, 0.5, 0.5]], "relaxed_in": "r²SCAN", "starting_structure": "a calculated one from the Alexandria database"}, "ground_state": {"method": "r²SCAN", "program": "dft", "energy_above_hull_meV_per_atom": 15, "magnetic_order": "none"}, "notes_on_the_results": {"notes": ["The free electrons' plasma energy is 4.35 eV (4.6 along a, 4.3 along b and 4.2 along c). With the transitions between bands, the lowest plasmon lies at 1.05 eV, where the mean ε₁ rises through zero and ε₂, with the free electrons' part, is 2.2. With such a loss a zero counts only if its width is under a fifth of its energy, and this one's width is 0.10 eV, which depends on the assumed damping. By axis, the lowest plasmons are: 1.06 eV along a, 1.07 eV along b and 1.04 eV along c.", "Up to 8 eV, the mean ε₂ of the transitions between bands has a local peak of 24 at 2.3 eV. It is already over 1 at 0.3 eV, the lowest energy that is looked at, so no onset is given. But it falls under 1 higher up. Counting only energies below 5 eV, it stays there longest from 0.79 eV, and that stretch ends at 1.53 eV. It stays under 1 from the plasmon up to 1.53 eV, which is a clear window of 0.47 eV.", "Between 0.5 and 5 eV, a small sphere of it in water absorbs with its most prominent peak at 0.98 eV, where its cross-section for each volume is 38 μm² per μm³ and ε is −3.9 + 2.7i for the polarisation that absorbs most. The sphere's plasmon needs ε₁ near −3.5 and a small ε₂.", "From 4.40 eV to 4.68 eV, ε₁ is negative for one polarisation and positive for another. But to count as hyperbolic it has to be larger in size than ε₂ in both, and no such range is 0.05 eV wide. Within that stretch it comes nearest at 4.65 eV, where ε is 0.27 + 14i along a, 0.36 + 14i along b and −0.43 + 15i along c."]}, "run_times": {"this_property": ["r²SCAN single point with independent-particle optics (16 atoms, 216 k-points, 108-point k-mesh for the optics, 327 bands, k·p interpolation between the k-points): 2.3 min on 16 vCPUs (Intel Xeon)."]}}